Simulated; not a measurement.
{"formula": "La4RhGe", "space_group": "C2/c", "property": "relaxed structure and formation energy", "method": {"name": "r²SCAN", "program": "dft", "known_error": "On alloys and other crystals with few anions or none in our tests, it missed measured formation enthalpies by 0.05 eV per atom and volumes by 1.5% on average. Its competing phases and elements may have used any of our builds. Put on one zero, their energies agreed within 0.13 meV per atom in nine of ten, but about one magnetic run in fifty ended in another state."}, "notes": ["The hull is built from a list of measured and predicted phases of these elements, in the same method. Most of those were relaxed by a learned potential and then loosely by DFT, which in a few left the potential's cell as it was.", "In our tests the cohesive energies of 22 transition metals missed by 0.4 eV per atom on average, and a compound carries its elements' errors in proportion.", "The states at the Fermi level are averaged over about 0.1 eV.", "A label such as La1 counts that element's sites, in the structure's order.", "The formation energy is relative to double hcp La, fcc Rh and diamond Ge.", "Our list of phases has no other structure of this formula, so none was compared."], "caution": "Some of these results are doubtful; see the notes after them.", "structure": {"cell": {"a": 8.956, "b": 14.38, "c": 6.296, "beta": 119.58}, "sites": [["La", "8f", 0.1199, 0.1928, 0.0771], ["La", "8f", 0.2179, 0.4346, 0.3225], ["Rh", "4e", 0, 0.0067, 0.25], ["Ge", "4e", 0, 0.6203, 0.25]], "relaxed_in": "r²SCAN", "before_relaxation": {"source": "a calculated one from the Alexandria database", "space_group": "C2/c", "cell": {"a": 8.985, "b": 14.284, "c": 6.291, "beta": 119.29}, "sites": [["La", "8f", 0.1208, 0.1909, 0.0796], ["La", "8f", 0.2141, 0.4339, 0.3168], ["Rh", "4e", 0, 0.0044, 0.25], ["Ge", "4e", 0, 0.622, 0.25]]}}, "values": {"formation_energy_eV_per_atom": -0.629, "energy_above_hull_meV_per_atom": 78, "cohesive_energy_eV_per_atom": 4.8, "band_gap_eV": 0.0, "states_at_fermi_level_per_eV_per_atom": 0.73, "unenhanced_sommerfeld_coefficient_mJ_per_K2_per_mol_of_atoms": 1.72, "density_g_per_cm3": 6.89, "volume_Å3_per_atom": 29.38, "magnetic_order": "none", "kind_of_order_is_decided_in_this_method": false, "list_of_orders": [{"order": "parallel spins", "energy_meV_per_magnetic_atom": 0}, {"order": "no moments", "energy_meV_per_magnetic_atom": 1.3}], "dimensions_of_bonding": 3, "is_polar": false, "nearest_neighbours_Å": {"La–Rh": 2.76, "La–Ge": 3.19}, "neighbours": {"La1": "2 Ge at 3.19 and 3.23 Å, 2 Rh at 3.26 and 3.38 Å and 8 La at 3.36 to 3.92 Å", "La2": "2 Rh at 2.76 and 2.97 Å, 3 Ge (1 at 3.20, 1 at 3.24 and 1 at 4.11 Å) and 8 La at 3.54 to 3.92 Å", "Rh": "8 La at 2.76 to 3.38 Å and 2 Rh at 3.15 Å", "Ge": "10 La (8 at 3.19 to 3.24 and 2 at 4.11 Å)"}, "lowest_mixture_of_other_formulas": [{"formula": "La5RhGe2", "space_group": "Pnma", "share_of_atoms": 0.667, "formation_energy_eV_per_atom": -0.822, "structure_is_by_analogy": true}, {"formula": "La7Rh3", "space_group": "P6_3mc", "share_of_atoms": 0.278, "formation_energy_eV_per_atom": -0.572, "structure_is_from": "the Materials Project"}, {"formula": "La", "share_of_atoms": 0.056}], "energy_above_that_mixture_meV_per_atom": 78}, "notes_on_the_results": {"notes": ["DFT reaches this structure both by itself and after a learned potential has taken the relaxation's first steps. No distortion of lower symmetry was looked for, except any that an order of spins or orbitals brings, so the crystal may be unstable against one.", "The magnetic order is undecided, since the lowest states are too close to rank with confidence. One of them has a net moment of 0.6 μB per formula unit, and the values are for another.", "This is the lowest state found from seven collinear starts. The list's distances and energies, per magnetic atom, are from rougher runs with fewer k-points, on the structure relaxed from parallel spins. With the two compared states relaxed and with the full k-points, this state lies 3.3 meV per magnetic atom below parallel spins. The atoms that count as magnetic here are half of the La."]}, "run_times": {"relaxation_and_ground_state": ["The learned potential PET-MAD, first guess at the structure, which DFT may not use (12 atoms): 12 s on 4 vCPUs (Intel Xeon).", "r²SCAN single point, 3 runs (12 atoms): from 17 s (90 k-points, light settings) to 48 s (36 k-points, spin-polarised) on 4 vCPUs (AMD EPYC), summing to 1.8 min.", "r²SCAN single point, 11 runs: from 19 s (12 atoms, 90 k-points, spin-polarised, light settings) to 4.8 min (12 atoms, 240 k-points, spin-polarised) on 16 vCPUs, summing to 12 min.", "r²SCAN relaxation, 3 runs (12 atoms): from 10 s (40 k-points, 5 steps) to 1.7 min (120 k-points, spin-polarised, 10 steps) on 16 vCPUs, summing to 2.2 min.", "r²SCAN single point with band energies (12 atoms, 147 k-points, bands at 203 k-points): 31 s on 16 vCPUs (AMD EPYC).", "Together these used 4.1 vCPU-hours."]}}